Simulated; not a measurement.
{"formula": "C4H6N2OS", "space_group": "P2_12_12_1", "property": "electric field gradients and quadrupole couplings", "method": {"name": "r²SCAN+rVV10", "program": "dft", "known_error": "In our tests on 74 crystals, 83 quadrupole couplings of various elements lay typically 10% from the measured ones, and within 25% four times in five, though small ones can be far off."}, "notes": ["The gradients are for atoms at rest. Vzz is the tensor's principal value of largest size. A coupling is the size of eQVzz/h, for the isotope's tabulated quadrupole moment Q (Stone, IAEA, INDC(NDS)-0833, 2021). A site's number counts its element's sites in the structure's order.", "Our tests had no ²H, and no ¹⁴N in a molecule. Where water or a CH₃, NH₃ or NH₄ group turns, a measured coupling is an average, and can be far smaller.", "The remaining notes are on the crystal's structure and ground state.", "In a crystal of molecules, the gap in r²SCAN+rVV10 was typically 35 to 45% narrower than by G₀W₀ in our tests."], "caution": "Some of these results are doubtful; see the notes after them.", "structure": {"cell": {"a": 6.5, "b": 8.799, "c": 9.662}, "sites": [["C", "4a", 0.0604, 0.1552, 0.3701], ["C", "4a", 0.0883, 0.1634, 0.511], ["C", "4a", 0.1635, 0.5795, 0.6407], ["C", "4a", 0.2221, 0.0185, 0.9375], ["H", "4a", 0.0416, 0.7159, 0.1986], ["H", "4a", 0.0194, 0.2393, 0.5853], ["H", "4a", 0.1195, 0.5209, 0.7356], ["H", "4a", 0.219, 0.4989, 0.5634], ["H", "4a", 0.2075, 1.0029, 0.2225], ["H", "4a", 0.2192, 0.3347, 0.1599], ["O", "4a", 0.1347, 0.2826, 0.8246], ["N", "4a", 0.1826, 0.0388, 0.3247], ["N", "4a", 0.224, 0.0529, 0.5524], ["S", "4a", 0.0533, 0.1767, 0.9328]], "relaxed_in": "r²SCAN+rVV10", "starting_structure": "a measured one from the Crystallography Open Database"}, "values": {"sites": {"C1": {"Vzz_1e21_V_per_m2": -2.58, "asymmetry": 0.24}, "C2": {"Vzz_1e21_V_per_m2": -2.09, "asymmetry": 0.11}, "C3": {"Vzz_1e21_V_per_m2": 2.28, "asymmetry": 0.21}, "C4": {"Vzz_1e21_V_per_m2": 1.08, "asymmetry": 0.55}, "H1": {"Vzz_1e21_V_per_m2": 2.84, "asymmetry": 0.08, "isotope": "2H", "quadrupole_coupling_size_MHz": 0.196, "highest_NQR_line_MHz": 0.151}, "H2": {"Vzz_1e21_V_per_m2": 2.93, "asymmetry": 0.07, "isotope": "2H", "quadrupole_coupling_size_MHz": 0.203, "highest_NQR_line_MHz": 0.155}, "H3": {"Vzz_1e21_V_per_m2": 2.67, "asymmetry": 0.04, "isotope": "2H", "quadrupole_coupling_size_MHz": 0.185, "highest_NQR_line_MHz": 0.141}, "H4": {"Vzz_1e21_V_per_m2": 2.75, "asymmetry": 0.04, "isotope": "2H", "quadrupole_coupling_size_MHz": 0.19, "highest_NQR_line_MHz": 0.144}, "H5": {"Vzz_1e21_V_per_m2": 2.14, "asymmetry": 0.2, "isotope": "2H", "quadrupole_coupling_size_MHz": 0.148, "highest_NQR_line_MHz": 0.118}, "H6": {"Vzz_1e21_V_per_m2": 2.81, "asymmetry": 0.04, "isotope": "2H", "quadrupole_coupling_size_MHz": 0.194, "highest_NQR_line_MHz": 0.148}, "O": {"Vzz_1e21_V_per_m2": 16.5, "asymmetry": 0.27, "isotope": "17O", "quadrupole_coupling_size_MHz": 10.2, "highest_NQR_line_MHz": 3.01}, "N1": {"Vzz_1e21_V_per_m2": 3.42, "asymmetry": 0.91, "Vzz_axis": "at 90° to the line to its nearest atom, an H", "isotope": "14N", "quadrupole_coupling_size_MHz": 1.69, "highest_NQR_line_MHz": 1.65}, "N2": {"Vzz_1e21_V_per_m2": -7.18, "asymmetry": 0.12, "Vzz_axis": "at 52° to its shortest bond (to C)", "isotope": "14N", "quadrupole_coupling_size_MHz": 3.55, "highest_NQR_line_MHz": 2.77}, "S": {"Vzz_1e21_V_per_m2": -19.8, "asymmetry": 0.25, "isotope": "33S", "quadrupole_coupling_size_MHz": 33.2, "highest_NQR_line_MHz": 16.8}}}, "ground_state": {"method": "r²SCAN+rVV10", "program": "dft", "energy_above_hull_meV_per_atom": 268, "magnetic_order": "none"}, "notes_on_the_results": {"notes": ["By Löwdin's projections, N1's p orbital along the axis of Vzz holds 1.19 electrons, and the two across it 1.40 each on average; N2's p orbital along the axis of Vzz holds 1.54 electrons, and the two across it 1.19 each on average. These counts move charge from anions to cations, so they compare only between sites with like neighbours, and to about 0.03 electron. In our tests such counts followed large changes of a gradient, but not always those of about 10%.", "Where the asymmetry is near 1, Vzz's sign and axis say little.", "The remaining notes are on the crystal's structure and ground state.", "Its volume ends 8% smaller than in the measured structure from which it began. The calculation leaves out thermal and zero-point expansion."]}, "run_times": {"this_property": ["r²SCAN+rVV10 single point with electric field gradients (56 atoms, 72 k-points): 18 s on 16 vCPUs (AMD EPYC).", "r²SCAN+rVV10 single point (56 atoms, 72 k-points): 28 s on 16 vCPUs (AMD EPYC).", "Together these used 12 vCPU-minutes."]}}